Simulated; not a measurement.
{"formula": "LuNi5", "space_group": "P6/mmm", "property": "relaxed structure and formation energy", "method": {"name": "r²SCAN", "program": "dft", "known_error": "On magnetic metals in our tests, it missed measured formation enthalpies by 0.08 eV per atom and volumes by 2% on average. Its competing phases and elements may have used one too. Put on one zero, their energies agreed within 0.13 meV per atom in nine of ten, but about one magnetic run in fifty ended in another state."}, "notes": ["A learned potential took the relaxation's first steps, and DFT finished it. No distortion of lower symmetry was looked for, except any that an order of spins or orbitals brings, so the crystal may be unstable against one.", "The hull is built from a list of measured and predicted phases of these elements, in the same method. Most of those were relaxed by a learned potential and then loosely by DFT, which in a few left the potential's cell as it was.", "In our tests the cohesive energies of 22 transition metals missed by 0.4 eV per atom on average, and a compound carries its elements' errors in proportion.", "The states at the Fermi level are averaged over about 0.1 eV.", "A label such as Ni1 counts that element's sites, in the structure's order.", "Our list of phases has no other structure of this formula, so none was compared.", "r²SCAN can give a metal moments that are too large, or that the real one lacks, and can choose the wrong order."], "structure": {"cell": {"a": 4.784, "c": 3.908}, "sites": [["Lu", "1a", 0, 0, 0], ["Ni", "2c", "1/3", "2/3", 0], ["Ni", "3g", 0.5, 0, 0.5]], "relaxed_in": "r²SCAN", "before_relaxation": {"source": "a measured one from the Crystallography Open Database", "space_group": "P6/mmm", "cell": {"a": 4.834, "c": 3.969}, "sites": [["Lu", "1a", 0, 0, 0], ["Ni", "2c", "1/3", "2/3", 0], ["Ni", "3g", 0.5, 0, 0.5]]}}, "values": {"formation_energy_eV_per_atom": -0.301, "energy_above_hull_meV_per_atom": 0, "cohesive_energy_eV_per_atom": 4.9, "band_gap_eV": 0.0, "states_at_fermi_level_per_eV_per_atom": 0.72, "unenhanced_sommerfeld_coefficient_mJ_per_K2_per_mol_of_atoms": 1.7, "density_g_per_cm3": 10.04, "volume_Å3_per_atom": 12.91, "magnetic_order": "ferromagnetic", "kind_of_order_is_decided_in_this_method": true, "net_moment_μB_per_formula_unit": 1.96, "dimensions_of_bonding": 3, "is_polar": false, "nearest_neighbours_Å": {"Ni–Ni": 2.39, "Lu–Ni": 2.76}, "neighbours": {"Lu": "18 Ni (6 at 2.76 and 12 at 3.09 Å)", "Ni1": "9 Ni (6 at 2.39 and 3 at 2.76 Å) and 3 Lu at 2.76 Å", "Ni2": "8 Ni at 2.39 Å and 4 Lu at 3.09 Å [icosahedron]"}, "shortest_distances_of_other_pairs_Å": {"Lu–Lu": 3.91}, "lowest_mixture_of_other_formulas": [{"formula": "Lu5Ni19", "space_group": "R-3m", "share_of_atoms": 0.8, "formation_energy_eV_per_atom": -0.357, "structure_is_by_analogy": true}, {"formula": "Ni", "share_of_atoms": 0.2}], "energy_above_that_mixture_meV_per_atom": -15}, "measured": ["Measured at an unlisted temperature: a = 4.834 Å and c = 3.969 Å (Dopovidi Akademii Nauk Ukrains'koi RSR, page 769, 1966; COD 1522222). The relaxed volume is 3.6% smaller.", "Measurements find no magnetic order (an enhanced Pauli paramagnet; quoted by Hen et al., arXiv:1407.6825, 2014).", "Measured: volume 13.39 Å³/atom (diffraction)."], "notes_on_the_results": {"notes": ["The formation energy is relative to hcp Lu (ferromagnetic in r²SCAN, unlike the real metal; the moments lower it by about 25 meV per atom) and ferromagnetic fcc Ni.", "The relaxed crystal is itself among the listed phases, one from the Materials Project, and the Materials Project or the COD lists a sample in its space group."]}, "run_times": {"relaxation_and_ground_state": ["r²SCAN single point, 8 runs: from 7 s (6 atoms, 150 k-points, spin-polarised) to 23 s (12 atoms, 320 k-points, spin-polarised, light settings) on 4 vCPUs (AMD EPYC), summing to 1.8 min.", "r²SCAN single point, 3 runs (12 atoms, spin-polarised, light settings): from 12 s (320 k-points) to 31 s (384 k-points) on 16 vCPUs (AMD EPYC), summing to 61 s.", "r²SCAN relaxation (6 atoms, 640 k-points, spin-polarised, 5 steps): 8 s on 16 vCPUs (AMD EPYC).", "r²SCAN single point, 4 runs (6 atoms, 640 k-points, spin-polarised, light settings): 24 to 89 s each on 4 vCPUs (AMD EPYC), summing to 3.4 min.", "r²SCAN single point (12 atoms, 702 k-points, spin-polarised): 58 s on 16 vCPUs (AMD EPYC).", "r²SCAN single point with band energies (6 atoms, 1,404 k-points, bands at 234 k-points, spin-polarised): 10 s on 16 vCPUs (AMD EPYC).", "Together these used 57 vCPU-minutes."]}}